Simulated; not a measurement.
{"formula": "Zr6Ga2Al", "space_group": "P-62m", "property": "relaxed structure and formation energy", "method": {"name": "r²SCAN", "program": "dft", "known_error": "On alloys and other crystals with few anions or none in our tests, it missed measured formation enthalpies by 0.05 eV per atom and volumes by 1.5% on average. Its competing phases and elements may have used any of our builds. Put on one zero, their energies agreed within 0.13 meV per atom in nine of ten, but about one magnetic run in fifty ended in another state."}, "notes": ["A learned potential took the relaxation's first steps, and DFT finished it. No distortion of lower symmetry was looked for, except any that an order of spins or orbitals brings, so the crystal may be unstable against one.", "The hull is built from a list of measured and predicted phases of these elements, in the same method. Most of those were relaxed by a learned potential and then loosely by DFT, which in a few left the potential's cell as it was.", "In our tests the cohesive energies of 22 transition metals missed by 0.4 eV per atom on average, and a compound carries its elements' errors in proportion.", "The states at the Fermi level are averaged over about 0.1 eV.", "A label such as Zr1 counts that element's sites, in the structure's order.", "The formation energy is relative to ω-Zr (lower in r²SCAN than its usual form), α-Ga and fcc Al.", "Our list of phases has no other structure of this formula, so none was compared."], "caution": "Some of these results are doubtful; see the notes after them.", "values": {"formation_energy_eV_per_atom": -0.429, "energy_above_hull_meV_per_atom": 59, "cohesive_energy_eV_per_atom": 5.25, "band_gap_eV": 0.0, "states_at_fermi_level_per_eV_per_atom": 0.72, "unenhanced_sommerfeld_coefficient_mJ_per_K2_per_mol_of_atoms": 1.69, "density_g_per_cm3": 6.27, "volume_Å3_per_atom": 20.99, "magnetic_order": "antiferromagnetic", "kind_of_order_is_decided_in_this_method": true, "net_moment_μB_per_formula_unit": 0.0, "dimensions_of_bonding": 3, "is_polar": false, "nearest_neighbours_Å": {"Zr–Al": 2.78, "Zr–Ga": 2.81}, "neighbours": {"Zr1": "2 Al at 2.78 Å, 2 Ga at 2.81 Å and 8 Zr (2 at 3.14, 4 at 3.29 and 2 at 3.51 Å)", "Zr2": "4 Ga at 2.99 Å, 1 Al at 3.04 Å and 6 Zr (2 at 3.14 and 4 at 3.29 Å)", "Ga": "9 Zr (3 at 2.81 and 6 at 2.99 Å)", "Al": "9 Zr (6 at 2.78 and 3 at 3.04 Å) [tricapped trigonal prism]"}, "shortest_distances_of_other_pairs_Å": {"Ga–Ga": 3.81, "Al–Al": 3.81}, "lowest_mixture_of_other_formulas": [{"formula": "Zr2Ga", "space_group": "I4/mcm", "share_of_atoms": 0.667, "formation_energy_eV_per_atom": -0.53, "structure_is_from": "the Materials Project"}, {"formula": "Zr3Al", "space_group": "Pm-3m", "share_of_atoms": 0.178, "formation_energy_eV_per_atom": -0.309, "structure_is_from": "the Materials Project"}, {"formula": "Zr4Al3", "space_group": "P6/mmm", "share_of_atoms": 0.156, "formation_energy_eV_per_atom": -0.512, "structure_is_from": "the Materials Project"}], "energy_above_that_mixture_meV_per_atom": 59}, "structure": {"cell": {"a": 7.568, "c": 3.808}, "sites": [["Zr", "3f", 0.2674, 0, 0], ["Zr", "3g", 0.598, 0, 0.5], ["Ga", "2c", "1/3", "2/3", 0], ["Al", "1b", 0, 0, 0.5]], "relaxed_in": "r²SCAN", "before_relaxation": {"source": "a calculated one from the Alexandria database", "space_group": "P-62m", "cell": {"a": 7.595, "c": 3.788}, "sites": [["Zr", "3f", 0.2688, 0, 0], ["Zr", "3g", 0.5995, 0, 0.5], ["Ga", "2c", "1/3", "2/3", 0], ["Al", "1b", 0, 0, 0.5]]}}, "notes_on_the_results": {"notes": ["DFT often gives a metal weak moments that the real one lacks, so this one's may not be real."]}, "run_times": {"relaxation_and_ground_state": ["The learned potential PET-MAD, first guess at the structure, which DFT may not use (9 atoms): 17 s on 4 vCPUs (AMD EPYC).", "r²SCAN single point, 10 runs (9 atoms): from 8 s (225 k-points, light settings) to 64 s (225 k-points, spin-polarised, light settings) on 4 vCPUs (AMD EPYC), summing to 5.4 min.", "r²SCAN single point, 5 runs (18 atoms, spin-polarised): from 16 s (5×5×5 k-mesh, light settings) to 81 s (7×7×7 k-mesh) on 16 vCPUs (AMD EPYC), summing to 2.8 min.", "r²SCAN relaxation, 3 runs (spin-polarised): from 34 s (9 atoms, 225 k-points, 8 steps) to 92 s (18 atoms, 7×7×7 k-mesh, 5 steps) on 16 vCPUs (AMD EPYC), summing to 3.5 min.", "r²SCAN single point with band energies (18 atoms, 7×7×7 k-mesh, bands at 122 k-points, spin-polarised): 1.7 min on 16 vCPUs (AMD EPYC).", "Together these used 2.5 vCPU-hours."]}}